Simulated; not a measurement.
{"material": "amorphous SiO₂/largely crystalline HfO₂ with an oxide layer of 50% Mg and 50% Sr, at 10.9×10¹⁴ cations/cm²", "family": "thinner and thicker dipole layers between amorphous silica and largely crystalline hafnia", "design": {"dopant": "Mg", "codopant": "Sr", "share": 50, "cations": 12}, "added_cations_1e14_per_cm2": {"Mg": 5.44, "Sr": 5.44}, "method": "Learned potentials made this structure. NEP89 quenched the two films, and PET-MAD relaxed them, and then, with every mass set to 25 u, melted the middle of the stack at 5000 K, held it at 3200 K for 4.5 ps, cooled it to 1400 K in 9 ps and then to 100 K, and relaxed it. r²SCAN at 500 eV (PAW, Γ point, dipole correction) then relaxed it for up to 12 steps, towards 0.12 eV/Å. Atoms tagged 0 stayed where the potentials put them, and those tagged 2 moved as one body. The undoped stacks' and crystalline oxides' values were calculated beforehand in the DFT code, with the same PAW files. A threshold shift is the vacuum step of a blank, which is the same stack with a layer of HfO₂, less this stack's. The blank's layer has as many cations as this one. What HSE06 adds to the blank is taken from a blank with eight. No cell was tested for whether bonds still join the silica to the hafnia.", "check_against_measurements": "At this dose the method failed its check. With La, Al and Y, mean shifts from the blank were 0.37 V off, where predicting no shift gives 0.29, though the three came out in the measured order. From the stack with no layer, which wasn't the check's zero, they were 0.20 V off. The measured values were interpolated or scaled from other doses, and the other elements and quantities are unchecked at this one. Measured with Mg alone, in other stacks: −0.2 V (Ritzenthaler et al., ICICDT 2015) and −0.5 V (Sato et al., VLSI Symposium 2008), both at unknown doses. Measured with Sr alone, in other stacks: the most negative of five caps of unknown dose (Kirsch et al., Applied Physics Letters, 2008), whose shifts were 0.25 to 0.6 V in size (Sivasubramani et al., VLSI Symposium 2007).", "limits": "There is no silicon channel, gate metal or fixed charge, and the layer was put at the interface by hand. The potentials have no explicit long-range electrostatics. PET-MAD's energies favour large dipoles more than r²SCAN's do, so it probably exaggerates differences between layers. The slab's free faces can set its gap. The melt's height is fixed by an assumed volume for each oxide, which the added thickness mostly repeats.", "note": "This is one small glass. Its step scatters from glass to glass by 0.6 to 1.2 V, depending on the layer, so only the mean of many is a prediction. A state's shares are as the DFT code divides it among the atoms, and another division would give other shares.", "zero_of_the_shifts": "The blank only adds HfO₂ to HfO₂, which should shift nothing, yet its vacuum step lies 0.41 ± 0.05 V from that of the stack with no layer, for an unknown cause. So the zero of these shifts is unsure by about that much, and those from the blank were mostly more negative than the measured ones.", "threshold_shift_of_all_cells_V": {"mean": -1.234, "standard_error": 0.091, "cells": 128, "mean_from_the_stack_with_no_layer": -0.824}, "r2SCAN": {"vacuum_step_hafnia_less_silica_eV": -0.897, "slab_gap_eV": 3.889, "highest_filled_state_shares": {"Si": 0.0, "O": 0.96, "Hf": 0.03, "Sr": 0.01, "Mg": 0.0}, "lowest_empty_state_shares": {"Si": 0.04, "O": 0.56, "Hf": 0.12, "Sr": 0.21, "Mg": 0.07}, "threshold_shift_V": -0.606, "largest_force_left_eV_per_angstrom": 0.12, "dopants": {"Mg": {"effective_coordination_number": 4.15, "oxygen_bond_angstrom": 2.036, "share_of_its_oxygens_on_Si": 0.58, "share_of_its_oxygens_on_Hf": 0.42}, "Sr": {"effective_coordination_number": 5.01, "oxygen_bond_angstrom": 2.483, "share_of_its_oxygens_on_Si": 0.54, "share_of_its_oxygens_on_Hf": 0.58}}, "Si_O_Si_bridges": 41, "oxygens_on_one_Si": 15, "O_O_bonds": 0}, "structure_from_the_learned_potentials": {"cell_angstrom": [10.5, 10.5, 30.0], "elements": "Si O O Si O O Si O O O O O O O O O O O Si Si O Si O O O O Si Si O O Si O O Si Si O Si O Si Si O O O O Si Si O O O O O O O Si Si O O O Si Si Si O O Si O O O Si O O O Si O O O O Hf O O O O Hf O O O O Hf O O O O O O Hf O Hf O O Hf O O O O Hf Hf Hf Hf Hf O Hf Hf Hf Hf O Hf Hf Hf O Hf O O O O Hf O Hf O O O O O O O O O O Hf O O Hf O Hf O O Sr O Mg O O Sr O Mg O Mg Mg O Sr Mg O Sr Mg O O O O Sr O Sr", "tags": "001001101000110110010000100110111011001001111000011011011100100101110101111211211112112222121222212212221121211121221122111221112212122211222112111111111111111111111111", "positions_angstrom": [[9.808, 4.388, 6.256], [6.827, 3.411, 8.05], [10.038, 7.332, 12.225], [0.954, 9.727, 6.704], [6.502, 7.398, 5.708], [4.826, 6.689, 10.213], [2.937, 4.45, 9.4], [2.878, 5.903, 8.612], [8.597, 7.437, 10.06], [0.759, 0.532, 5.718], [5.803, 4.938, 6.26], [9.678, 7.114, 7.711], [4.867, 5.678, 12.745], [3.527, 1.945, 11.771], [9.866, 4.404, 7.871], [3.17, 8.449, 9.397], [2.208, 2.362, 16.211], [4.779, 7.23, 7.545], [6.358, 0.833, 6.692], [9.46, 6.658, 14.026], [8.28, 4.0, 5.862], [10.03, 7.358, 6.148], [0.396, 3.266, 5.763], [7.738, 0.859, 7.59], [6.28, 4.275, 10.604], [0.888, 8.255, 6.022], [6.811, 3.658, 6.453], [10.077, 6.917, 10.683], [1.637, 9.542, 11.439], [4.859, 0.7, 7.408], [10.337, 4.064, 9.381], [2.805, 7.255, 11.737], [7.892, 1.383, 11.941], [3.263, 0.778, 7.842], [5.846, 3.405, 9.368], [3.192, 4.747, 11.006], [3.914, 7.117, 8.888], [10.159, 9.804, 7.726], [6.505, 0.854, 12.653], [6.037, 6.415, 6.903], [4.265, 3.652, 8.869], [1.513, 4.877, 15.723], [5.713, 1.87, 9.898], [1.461, 3.746, 9.329], [3.957, 6.114, 11.516], [0.844, 1.93, 6.568], [7.196, 6.24, 8.061], [6.655, 10.052, 5.71], [10.175, 5.834, 5.582], [10.466, 1.445, 11.922], [10.08, 5.344, 10.357], [2.39, 1.992, 7.131], [0.818, 7.599, 9.945], [4.479, 1.176, 10.673], [7.415, 8.677, 6.105], [2.776, 8.012, 20.236], [9.384, 2.964, 10.109], [3.37, 0.767, 9.498], [9.21, 0.554, 8.237], [8.287, 7.394, 8.48], [9.191, 1.59, 10.964], [6.299, 2.237, 5.847], [8.869, 8.301, 5.46], [2.124, 8.279, 10.632], [10.222, 1.77, 7.768], [7.417, 8.818, 15.981], [5.38, 0.151, 11.632], [7.955, 9.16, 14.459], [7.6, 8.695, 7.747], [9.086, 0.419, 9.832], [2.43, 9.941, 7.372], [2.8, 3.878, 15.931], [0.793, 5.606, 18.732], [9.765, 0.17, 20.782], [9.964, 8.03, 20.248], [6.29, 9.114, 24.528], [0.632, 6.321, 16.802], [4.732, 7.853, 18.502], [2.792, 9.117, 24.53], [9.899, 2.684, 20.599], [0.365, 7.408, 14.543], [0.973, 1.279, 20.304], [8.199, 0.489, 18.755], [4.536, 6.711, 22.526], [1.52, 0.182, 13.831], [6.315, 0.737, 20.837], [4.535, 2.713, 24.102], [9.788, 6.675, 24.487], [1.038, 9.436, 22.717], [2.788, 3.862, 24.54], [6.173, 5.728, 20.582], [6.286, 1.42, 24.473], [2.133, 7.542, 17.179], [2.789, 0.051, 22.997], [1.03, 1.465, 22.517], [6.29, 0.052, 23.0], [4.534, 1.461, 22.516], [1.264, 10.045, 19.069], [9.79, 0.055, 23.003], [9.79, 9.119, 24.535], [2.769, 0.729, 20.974], [4.539, 9.434, 22.711], [8.039, 1.464, 22.521], [4.54, 7.967, 24.107], [9.602, 4.251, 19.35], [8.144, 1.582, 20.381], [1.036, 2.713, 24.107], [0.293, 2.289, 16.843], [6.283, 3.862, 24.53], [1.172, 6.773, 20.43], [9.686, 9.562, 18.783], [8.085, 7.144, 20.424], [8.041, 7.968, 24.108], [6.376, 8.295, 20.87], [6.286, 5.302, 23.006], [2.787, 5.303, 23.012], [4.812, 7.273, 20.477], [9.419, 9.826, 14.211], [1.039, 7.969, 24.112], [9.786, 1.423, 24.478], [7.848, 8.364, 18.738], [9.804, 5.56, 20.95], [3.478, 9.743, 16.506], [9.788, 5.305, 23.013], [8.042, 6.713, 22.525], [3.058, 9.176, 18.388], [8.354, 5.876, 18.841], [4.266, 0.21, 18.916], [8.039, 4.187, 22.72], [8.042, 9.436, 22.715], [2.674, 5.382, 20.795], [2.789, 6.674, 24.483], [8.083, 7.649, 13.824], [2.784, 1.42, 24.468], [1.038, 4.189, 22.725], [6.292, 6.672, 24.478], [7.969, 7.061, 17.148], [10.287, 0.467, 17.284], [4.534, 4.184, 22.715], [8.036, 2.716, 24.107], [9.786, 3.864, 24.539], [4.537, 1.504, 20.375], [1.348, 2.703, 18.924], [1.034, 6.716, 22.529], [3.693, 0.999, 14.778], [6.499, 5.725, 16.978], [10.206, 1.077, 13.816], [3.516, 4.524, 17.252], [6.848, 10.125, 13.711], [7.193, 5.998, 11.82], [9.642, 3.821, 17.391], [0.533, 8.903, 13.056], [9.818, 2.328, 15.144], [6.213, 4.484, 19.009], [2.811, 4.137, 19.1], [9.187, 6.151, 15.775], [1.007, 9.439, 15.893], [1.828, 0.888, 11.945], [3.757, 3.673, 14.65], [6.248, 9.929, 17.935], [4.513, 3.565, 12.827], [9.989, 8.036, 17.375], [7.703, 3.312, 19.46], [4.611, 3.27, 19.549], [5.822, 2.079, 13.449], [4.334, 6.63, 16.351], [8.925, 5.255, 13.431], [8.138, 3.962, 15.327]]}, "structure_after_r2SCAN": {"cell_angstrom": [10.5, 10.5, 30.0], "elements": "Si O O Si O O Si O O O O O O O O O O O Si Si O Si O O O O Si Si O O Si O O Si Si O Si O Si Si O O O O Si Si O O O O O O O Si Si O O O Si Si Si O O Si O O O Si O O O Si O O O O Hf O O O O Hf O O O O Hf O O O O O O Hf O Hf O O Hf O O O O Hf Hf Hf Hf Hf O Hf Hf Hf Hf O Hf Hf Hf O Hf O O O O Hf O Hf O O O O O O O O O O Hf O O Hf O Hf O O Sr O Mg O O Sr O Mg O Mg Mg O Sr Mg O Sr Mg O O O O Sr O Sr", "tags": "001001101000110110010000100110111011001001111000011011011100100101110101111211211112112222121222212212221121211121221122111221112212122211222112111111111111111111111111", "positions_angstrom": [[9.808, 4.388, 6.256], [6.827, 3.411, 8.05], [10.103, 7.452, 12.162], [0.954, 9.727, 6.704], [6.502, 7.398, 5.708], [4.846, 6.714, 10.188], [2.952, 4.466, 9.421], [2.878, 5.903, 8.612], [8.612, 7.462, 10.05], [0.759, 0.532, 5.718], [5.803, 4.938, 6.26], [9.678, 7.114, 7.711], [4.926, 5.822, 12.714], [3.545, 2.04, 11.681], [9.866, 4.404, 7.871], [3.2, 8.474, 9.364], [2.276, 2.608, 16.04], [4.779, 7.23, 7.545], [6.358, 0.833, 6.692], [9.505, 6.82, 13.928], [8.28, 4.0, 5.862], [10.03, 7.358, 6.148], [0.396, 3.266, 5.763], [7.738, 0.859, 7.59], [6.217, 4.239, 10.652], [0.888, 8.255, 6.022], [6.811, 3.658, 6.453], [10.117, 6.977, 10.643], [1.658, 9.634, 11.354], [4.859, 0.7, 7.408], [10.356, 4.105, 9.378], [2.816, 7.333, 11.705], [7.862, 1.489, 11.853], [3.263, 0.778, 7.842], [5.844, 3.403, 9.365], [3.23, 4.808, 11.017], [3.914, 7.117, 8.888], [10.159, 9.804, 7.726], [6.491, 0.945, 12.566], [6.037, 6.415, 6.903], [4.265, 3.652, 8.869], [1.589, 5.122, 15.558], [5.725, 1.85, 9.823], [1.476, 3.76, 9.352], [3.974, 6.202, 11.507], [0.844, 1.93, 6.568], [7.196, 6.24, 8.061], [6.655, 10.052, 5.71], [10.175, 5.834, 5.582], [10.468, 1.524, 11.845], [10.123, 5.4, 10.336], [2.39, 1.992, 7.131], [0.843, 7.66, 9.879], [4.478, 1.214, 10.626], [7.415, 8.677, 6.105], [2.807, 8.335, 20.053], [9.36, 3.026, 10.066], [3.354, 0.778, 9.484], [9.21, 0.554, 8.237], [8.287, 7.394, 8.48], [9.178, 1.653, 10.917], [6.299, 2.237, 5.847], [8.869, 8.301, 5.46], [2.137, 8.345, 10.585], [10.222, 1.77, 7.768], [7.445, 9.032, 15.844], [5.356, 0.195, 11.589], [7.992, 9.321, 14.33], [7.6, 8.695, 7.747], [9.086, 0.442, 9.828], [2.43, 9.941, 7.372], [2.88, 4.123, 15.759], [0.822, 5.88, 18.585], [9.784, 0.503, 20.579], [9.995, 8.361, 20.063], [6.318, 9.504, 24.341], [0.686, 6.56, 16.647], [4.774, 8.154, 18.319], [2.82, 9.506, 24.342], [9.947, 3.0, 20.345], [0.401, 7.597, 14.446], [1.022, 1.574, 20.107], [8.23, 0.822, 18.534], [4.564, 7.101, 22.338], [1.548, 0.355, 13.72], [6.343, 1.078, 20.638], [4.563, 3.103, 23.914], [9.816, 7.065, 24.299], [1.066, 9.826, 22.529], [2.816, 4.252, 24.352], [6.206, 6.065, 20.426], [6.314, 1.81, 24.285], [2.172, 7.787, 17.046], [2.817, 0.441, 22.809], [1.059, 1.855, 22.329], [6.318, 0.441, 22.812], [4.562, 1.85, 22.329], [1.296, 10.318, 18.878], [9.818, 0.445, 22.815], [9.818, 9.508, 24.347], [2.807, 1.034, 20.788], [4.567, 9.824, 22.523], [8.067, 1.854, 22.333], [4.568, 8.357, 23.919], [9.588, 4.598, 19.192], [8.173, 1.903, 20.172], [1.064, 3.103, 23.919], [0.382, 2.571, 16.709], [6.311, 4.252, 24.342], [1.194, 7.111, 20.244], [9.71, 9.872, 18.588], [8.099, 7.503, 20.255], [8.069, 8.357, 23.92], [6.389, 8.639, 20.662], [6.315, 5.692, 22.818], [2.815, 5.692, 22.825], [4.833, 7.595, 20.3], [9.437, 10.014, 14.086], [1.067, 8.359, 23.924], [9.814, 1.812, 24.29], [7.885, 8.69, 18.551], [9.832, 5.909, 20.773], [3.534, 9.966, 16.317], [9.816, 5.695, 22.826], [8.07, 7.103, 22.337], [3.102, 9.468, 18.223], [8.347, 6.199, 18.698], [4.3, 0.518, 18.72], [8.067, 4.577, 22.532], [8.071, 9.826, 22.527], [2.714, 5.733, 20.619], [2.817, 7.064, 24.295], [8.128, 7.813, 13.7], [2.812, 1.81, 24.28], [1.066, 4.578, 22.537], [6.32, 7.061, 24.29], [8.012, 7.33, 17.0], [10.348, 0.742, 17.08], [4.562, 4.574, 22.527], [8.065, 3.106, 23.919], [9.814, 4.254, 24.351], [4.562, 1.825, 20.178], [1.492, 2.928, 18.721], [1.062, 7.106, 22.341], [3.709, 1.211, 14.63], [6.547, 5.982, 16.815], [10.254, 1.274, 13.761], [3.603, 4.778, 17.068], [6.851, 10.227, 13.598], [7.213, 6.049, 11.765], [9.73, 4.113, 17.256], [0.517, 9.09, 12.958], [9.897, 2.607, 15.012], [6.224, 4.823, 18.833], [2.86, 4.451, 18.929], [9.221, 6.363, 15.65], [1.067, 9.651, 15.772], [1.837, 0.997, 11.838], [3.83, 3.874, 14.485], [6.278, 10.226, 17.741], [4.589, 3.69, 12.682], [10.024, 8.285, 17.211], [7.707, 3.637, 19.275], [4.651, 3.6, 19.399], [5.817, 2.175, 13.348], [4.388, 6.927, 16.192], [8.963, 5.413, 13.34], [8.168, 4.181, 15.282]]}, "run_times": ["melt and quench of 2 cells with the learned potential PET-MAD, 64 runs (168 atoms): 3,238 to 5,884 s each on 4 vCPUs (AMD EPYC, Intel Xeon).", "r²SCAN relaxation, 128 runs (168 atoms): 125 to 979 s each on 16 vCPUs (AMD EPYC, Intel Xeon).", "HSE06 single point, 4 runs (168 atoms): 448 to 914 s each on 16 vCPUs (AMD EPYC, Intel Xeon)."]}